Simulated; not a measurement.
{"material": "amorphous Al₆₃Hf₁₆Zr₁₆Si₅ oxide", "family": "amorphous high-κ oxides", "design": {"base": "Al", "second": "Hf", "second_percent": 16, "third": "Zr", "third_percent": 16, "fourth": "Si", "fourth_percent": 5, "nitrogen": 0}, "nominal_atomic_percent": {"Al": 23.46, "Hf": 5.96, "O": 62.76, "Si": 1.86, "Zr": 5.96}, "method": "The learned potential PET-MAD-S 1.6 cooled 6 melts of about 102 atoms (starting temperature 3000 to 3500 K) at 66 to 77 K/ps, with its pressure corrected to DFT's, to 45% of their starting temperature, and then to 300 K in a few ps. r²SCAN+rVV10 then relaxed each glass's atoms and volume at 0 K. Springs kept the hot anions from pairing. So fast a quench leaves more disorder than a real glass has, and the composition may really crystallise or unmix. VASP then calculated the cells in r²SCAN+rVV10 at one k-point, without spin. A cell counts as relaxed if no force is over 0.15 eV/Å. A learned potential proposes how the ions follow a strain or a field, and directions in which it slides are pinned. That can leave one cell's modulus a fifth too high. The moduli are Voigt's averages, an upper bound. Neighbours are counted within 1.32 times the cation's usual distance to its three nearest anions, and their means are over the cations. The mean bond length averages each kind of bond's median. The formation energy is from the elements' crystals and molecules, whose runs had their own cutoff and k-meshes, with no correction. The electrons' responses are plain r²SCAN's. The spectrum is of independent electrons on a finer mesh, with the empty bands raised by HSE06's shift. Tauc's line is fitted where α is 30,000 to 200,000 per cm, and no gap is given where it ends well below the cells' lowest transitions. The index is at 633 nm, from ε∞ in a finite field, with that spectrum's dispersion.", "check_against_measurements": {"summary": "Against measurements on dense films and bulk glasses of oxides and oxynitrides, this method's mean error, and its root-mean-square error in a change, were: density 1% low and 5% (45 cases); Young's modulus 18% low and 21% (29 cases); index 1% high and 3% (34 cases); dielectric constant κ 3% low and 37% (76 cases); Tauc gap 13% low and 23% (31 cases, and 1 with no value). Over amorphous materials of all sorts, they were 1% high and 2% for 50 bond lengths, and 1% high and 13% for 53 coordination numbers. No formation energy or thermal conductivity was compared.", "properties": {"density": {"bar": "met", "least_change_taken_as_resolved": "12%"}, "Young's modulus": {"bar": "missed, with an error in a change of 21% (23% among films), against a bar of 11% and 64% for predicting no change", "least_change_taken_as_resolved": "26%"}, "refractive index": {"bar": "missed, with an error in a change of 4.1% among films, against a bar of 3.5% and 19% for predicting no change", "least_change_taken_as_resolved": "7%"}, "dielectric constant κ": {"bar": "missed, with an error in a change of 37% (45% among films), against a bar of 15% and 90% for predicting no change", "least_change_taken_as_resolved": "57%"}, "Tauc gap": {"bar": "missed, with an error in a change of 23%, against a bar of 9% and 39% for predicting no change", "least_change_taken_as_resolved": "26%"}, "mean bond length": {"bar": "missed, with an error in a change of 2.7% among films, against a bar of 2% and 22% for predicting no change", "least_change_taken_as_resolved": "4%"}, "mean coordination number": {"bar": "missed, with an error in a change of 13% (15% among films), against a bar of 10% and 69% for predicting no change", "least_change_taken_as_resolved": "17%"}}}, "density_g_per_cm3": {"mean": 4.773, "standard_error": 0.05, "cells": 6}, "youngs_modulus_gpa": {"mean": 146.757, "standard_error": 6.19, "cells": 6}, "refractive_index": {"mean": 1.837, "standard_error": 0.007, "cells": 4}, "static_dielectric_constant": {"mean": 12.068, "standard_error": 0.491, "cells": 4}, "tauc_gap_ev": {"mean": 5.677, "standard_error": 0.048, "cells": 4}, "mean_coordination": {"mean": 5.158, "standard_error": 0.062, "cells": 6}, "mean_bond_length_angstrom": {"mean": 1.926, "standard_error": 0.005, "cells": 6}, "formation_energy_ev_per_atom": {"mean": -3.366, "standard_error": 0.004, "cells": 6}, "reuss_lower_bound_on_youngs_modulus_gpa": 127.263, "neighbours": {"Al": {"O": {"number": 4.646, "median_distance_angstrom": 1.813}}, "Hf": {"O": {"number": 6.306, "median_distance_angstrom": 2.101}}, "O": {"Al": {"number": 1.742, "median_distance_angstrom": 1.813}, "Hf": {"number": 0.591, "median_distance_angstrom": 2.101}, "Si": {"number": 0.125, "median_distance_angstrom": 1.634}, "Zr": {"number": 0.604, "median_distance_angstrom": 2.14}}, "Si": {"O": {"number": 4.0, "median_distance_angstrom": 1.634}}, "Zr": {"O": {"number": 6.444, "median_distance_angstrom": 2.14}}}, "spectrum": {"note": "Near and below the gap it includes the defect states that so fast a quench leaves.", "photon_energy_ev": [4.7, 5.2, 5.7, 6.2, 6.7, 7.2, 7.7, 8.2, 8.7], "epsilon_2": [0.0, 0.0, 0.019, 0.262, 0.829, 1.608, 2.277, 2.727, 2.967]}, "notes_on_the_results": {"remarks": ["HSE06's highest filled and lowest empty levels at Γ, which may be a defect's, lie 5.59, 5.50, 5.58, 5.85 eV apart in the cells. It puts the six levels on each side of the gap 1.19 eV further apart, on average, than r²SCAN does.", "Tauc's line is fitted to the cells' mean r²SCAN spectrum of independent electrons, raised by that much, where α is 30,000 to 200,000 cm⁻¹. α first reaches 10,000 cm⁻¹ at 5.90 eV and 100,000 cm⁻¹ at 6.60 eV.", "The cells' own indices are 1.845, 1.835, 1.851, 1.818, and those cells' mean density is 4.762 g/cm³."]}, "run_times": ["melt and quench on the learned potential PET-MAD-S 1.6 (with VASP's single points, to correct its pressure), 6 runs (102 atoms): 5,343 to 7,829 s each on 4 vCPUs (AMD EPYC).", "r²SCAN+rVV10 relaxation in VASP, 6 runs (102 atoms): 256 to 398 s each on 16 vCPUs (AMD EPYC, Intel Xeon).", "r²SCAN response to a field in VASP, 4 runs (102 atoms): 628 to 1,842 s each on 16 vCPUs (AMD EPYC, Intel Xeon).", "r²SCAN+rVV10 force constants in VASP, 4 runs (102 atoms): 429 to 797 s each on 16 vCPUs (AMD EPYC, Intel Xeon).", "r²SCAN+rVV10 elastic constants in VASP, 6 runs (102 atoms): 772 to 1,005 s each on 16 vCPUs (AMD EPYC).", "HSE06 levels in VASP, 4 runs (102 atoms): 116 to 252 s each on 16 vCPUs (AMD EPYC).", "r²SCAN optical spectrum in VASP, 4 runs (102 atoms): 430 to 749 s each on 16 vCPUs (AMD EPYC)."]}